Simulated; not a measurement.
{"formula": "Ca3GeO", "space_group": "Pnma", "property": "large polarons", "method": {"name": "r²SCAN, by Fröhlich's model and Feynman's solution of it, from the band masses, the Born charges and the vibrations at Γ", "program": "dft", "known_error": "In our tests on six simple semiconductors and halides, the electrons' coupling lay within 20% of the value that follows from measurements in five (listed by Devreese, arXiv:cond-mat/0004497) and was half of it in CuCl (whose measured phonon we took from memory), and holes, edges of d or f bands and compounds of Pb, Bi or Po weren't tested."}, "notes": ["Masses are in electron masses, at the polar phonons' energy from each band edge, and α is the Fröhlich coupling. The model leaves out short-range forces, which can trap a carrier whatever its α."], "caution": "Some of these results are doubtful; see the notes after them.", "structure": {"cell": {"a": 6.649, "b": 9.413, "c": 6.669}, "sites": [["Ca", "4c", 0.002, 0.25, 0.0384], ["Ca", "8d", 0.2353, 0.0195, 0.7353], ["Ge", "4c", 0.4934, 0.25, -0.0011], ["O", "4a", 0, 0, 0]], "relaxed_in": "r²SCAN", "starting_structure": "a measured one from the Crystallography Open Database"}, "values": {"electron_frohlich_coupling": 0.38, "electron_polaron_binding_meV": 11, "electron_polaron_mass_m_e": 0.16, "hole_frohlich_coupling": 0.382, "hole_polaron_binding_meV": 11, "hole_polaron_mass_m_e": 0.17, "mean_longitudinal_polar_phonon_meV": 30}, "ground_state": {"method": "r²SCAN", "program": "dft", "energy_above_hull_meV_per_atom": 0, "magnetic_order": "none"}, "notes_on_the_results": {"notes": ["ε∞ is 12.95 and ε₀ is 29.2, and 1/ε∞ − 1/ε₀, as a mean over directions, is 0.0429. The longitudinal polar modes that screen most lie between 20 and 48 meV.", "Electrons, at Γ: the conductivity mass is 0.15, and α uses ⟨√m⟩² = 0.16, over 2 bands. Summed over the polar modes, α is 0.38, and with a mean phonon of 30 meV the length √(ħ/2mω) is 27.9 Å. The polaron is bound by 11.4 meV, and its mass is 0.16. By direction and band, the masses run from about 0.063 to 0.83 or more, so one mass stands for them only roughly.", "Holes, at Γ: the conductivity mass is 0.15, and α uses ⟨√m⟩² = 0.17, over 3 bands. Summed over the polar modes, α is 0.38, and with a mean phonon of 30 meV the length √(ħ/2mω) is 27.7 Å. The polaron is bound by 11.5 meV, and its mass is 0.17. By direction and band, the masses run from about 0.064 to 0.46 or more, so one mass stands for them only roughly.", "Each band within 0.12 eV of an edge is calculated out to 0.4 Å⁻¹ from it, and interpolated smoothly between the calculated directions. The conductivity mass is from the carriers' mean squared speed in those bands, by Boltzmann's weights. Their kT is set to two fifths of the phonons' energy, so that a parabolic band's current would be carried at that energy.", "For the coupling and the range of masses, a band is taken as a parabola in each direction, which understates α and the polaron's mass where it flattens further out. Where it doesn't reach the phonons' energy, the parabola is fitted where it comes nearest to that, and is rough. In the coupling, a split-off band counts by its Boltzmann factor at 300 K, or is left out if it's over 0.04 eV away and flat in some direction. A polaron's mass is the conductivity mass times the factor that Feynman's whole solution gives for the ellipsoid that best fits its band.", "With so narrow a calculated gap, ε∞ and a light band's mass can be far off, and the polarons' values with them.", "The remaining notes are on the crystal's structure and ground state.", "In r²SCAN, a gap as narrow as this crystal's is often half the real one, or less."]}, "run_times": {"this_property": ["r²SCAN DFPT Γ-point phonons, permittivity and Born charges with their ground state (20 atoms, 96 k-points, 567-point k-mesh for the density and further k-points of its own for the field's response): 14 min on 16 vCPUs (AMD EPYC).", "r²SCAN single point with band energies (20 atoms, 72 k-points, bands at 56 k-points): 14 s on 16 vCPUs (AMD EPYC).", "r²SCAN single point with band energies (20 atoms, 72 k-points, bands at 274 k-points): 3.4 min on 4 vCPUs (Intel Xeon).", "Together these used 4.0 vCPU-hours."]}}